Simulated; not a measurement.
{"formula": "SbTeSe", "space_group": "C2/m", "property": "Seebeck coefficient against doping and temperature", "of": {"carriers": "holes"}, "method": {"name": "Boltzmann equation at a constant relaxation time, on r²SCAN's bands with spin–orbit coupling and without rVV10", "program": "The DFT code and BoltzTraP2 26.3.1", "known_error": "In our tests on six undoped semimetals at 300 K, it had the wrong sign in four, and missed the measured coefficients by 9 to 177 μV/K. In later tests with the DFT code on ScAs and WSi₂, whose bands overlap by over 1 eV, it had the right signs, and missed their small coefficients by up to 7 μV/K. In our tests on 18 doped crystals with gaps under 1 eV in r²SCAN, it missed 76 measured coefficients by 24 μV/K in the median, and nine in ten by under 100."}, "notes": ["BoltzTraP2 interpolated the bands from 738 k-points that symmetry leaves distinct, and misses further points near the edges by about 2 meV.", "Each mass is that of one parabolic band with as many holes and the same conductivity or Seebeck coefficient. Those are of the holes alone, and count the undoped crystal's own among them.", "The values without an axis are for grains of all orientations side by side. In so low a symmetry the axes are the conductivity's principal ones, which are found anew at each doping and temperature.", "While one sign of carrier conducts, the coefficient depends on how the relaxation time changes with energy, and not on its length. The second set of values has scattering in proportion to the density of states, which in doped crystals missed measurements by more, nearly always falling short, and sometimes had the wrong sign. Among undoped semimetals it had the measured sign in CoSi, NbP, NbAs, TaAs and ScAs, but on r²SCAN's bands not in Fe₂VAl.", "Doping only moves the Fermi level in the static crystal's bands, which is crude at 10²¹ per cm³. Phonon drag and polarons are left out, and whether the crystal can be so doped or so heated isn't calculated."], "caution": "Some of these results are doubtful; see the notes after them.", "values": {"net_doping_per_cm3": [1e+18, 1e+19, 1e+20, 1e+21], "seebeck_coefficient_microvolt_per_K": {"300 K": [7, 77, 163, 67], "600 K": [8, 32, 173, 113], "900 K": [-21, -12, 76, 138]}, "seebeck_coefficient_with_scattering_by_density_of_states_microvolt_per_K": {"300 K": [-62, -45, -9, 20], "600 K": [-68, -70, -60, 13], "900 K": [-57, -58, -66, -19]}, "seebeck_coefficient_by_axis_microvolt_per_K": {"best conducting": {"300 K": [-66, 16, 143, 69], "600 K": [-86, -71, 141, 113], "900 K": [-118, -113, -33, 139]}, "second": {"300 K": [152, 129, 206, 66], "600 K": [164, 189, 250, 115], "900 K": [136, 146, 206, 147]}, "third": {"300 K": [124, 191, 144, 67], "600 K": [183, 192, 135, 109], "900 K": [148, 154, 168, 118]}}, "conductivity_over_relaxation_time_1e18_per_ohm_m_s": {"300 K": [2.0, 2.1, 7.6, 54], "600 K": [5.7, 5.6, 8.0, 46], "900 K": [12, 11, 12, 40]}, "conductivity_over_relaxation_time_by_axis_1e18_per_ohm_m_s": {"best conducting": {"300 K": [3.9, 3.6, 11, 68], "600 K": [11, 10, 11, 59], "900 K": [22, 21, 18, 51]}, "second": {"300 K": [1.2, 1.6, 7.0, 64], "600 K": [3.2, 3.4, 7.4, 53], "900 K": [6.9, 7.1, 9.3, 45]}, "third": {"300 K": [0.94, 1.2, 4.8, 31], "600 K": [2.9, 3.2, 5.8, 26], "900 K": [6.0, 6.2, 8.1, 23]}}, "undoped_seebeck_coefficient_microvolt_per_K": {"300 K": -2, "600 K": 5, "900 K": -22}, "undoped_seebeck_coefficient_with_scattering_by_density_of_states_microvolt_per_K": {"300 K": -64, "600 K": -68, "900 K": -57}, "undoped_seebeck_coefficient_by_axis_microvolt_per_K": {"best conducting": {"300 K": -72, "600 K": -88, "900 K": -119}, "second": {"300 K": 152, "600 K": 161, "900 K": 135}, "third": {"300 K": 114, "600 K": 182, "900 K": 147}}, "undoped_conductivity_over_relaxation_time_1e18_per_ohm_m_s": {"300 K": 2.0, "600 K": 5.7, "900 K": 12}, "undoped_conductivity_over_relaxation_time_by_axis_1e18_per_ohm_m_s": {"best conducting": {"300 K": 4.0, "600 K": 11, "900 K": 22}, "second": {"300 K": 1.1, "600 K": 3.2, "900 K": 6.9}, "third": {"300 K": 0.92, "600 K": 2.9, "900 K": 6.0}}, "undoped_carriers_of_each_sign_per_cm3": {"300 K": 8.3e+18, "600 K": 3.1e+19, "900 K": 8.1e+19}, "fermi_level_below_the_valence_band_top_eV": {"300 K": [0.01, 0.02, 0.1, 0.22], "600 K": [-0.03, -0.02, 0.04, 0.2], "900 K": [-0.07, -0.06, -0.02, 0.16]}, "conductivity_mass_in_electron_masses": {"300 K": [0.3, 0.31, 0.38, 0.52], "600 K": [0.45, 0.45, 0.47, 0.61], "900 K": [0.59, 0.59, 0.61, 0.73]}, "seebeck_mass_in_electron_masses": {"300 K": [0.75, 0.81, 1.6, 2.3], "600 K": [1.7, 1.7, 1.9, 2.1], "900 K": [1.9, 1.9, 2.0, 2.0]}, "highest_power_factor_over_relaxation_time_1e10_W_per_m_K2_s": {"300 K": 32, "600 K": 64, "900 K": 75}, "doping_at_that_power_factor_per_cm3": {"300 K": 4e+20, "600 K": 6e+20, "900 K": 1e+21}, "seebeck_coefficient_at_that_power_factor_microvolt_per_K": {"300 K": 113, "600 K": 144, "900 K": 138}, "overlap_of_these_bands_eV": 0.03}, "structure": {"cell": {"a": 14.282, "b": 4.186, "c": 6.737, "beta": 114.72}, "sites": [["Sb", "4i", 0.2295, 0, 0.2387], ["Te", "4i", 0.4181, 0, 0.0624], ["Se", "4i", 0.1349, 0, 0.4889]], "relaxed_in": "r²SCAN+rVV10", "starting_structure": "a calculated one from the Alexandria database"}, "ground_state": {"method": "r²SCAN+rVV10", "program": "dft", "energy_above_hull_meV_per_atom": 48, "magnetic_order": "none"}, "notes_on_the_results": {"notes": ["The undoped crystal's own electrons and holes change the coefficient by 10 μV/K or more up to 10¹⁹ per cm³ at 300 K, up to 10²⁰ at 600 K and up to 10²⁰ at 900 K, and the second set's often at heavier doping and lower temperature too. Those values, of which some even have their sign reversed, hang on the overlap, and on giving electrons and holes the same relaxation time. r²SCAN can close a real gap. HSE06 gives these bands a gap of 0.21 eV.", "The bands have an overlap of 0.03 eV, against a gap or overlap of under 0.05 eV without spin–orbit coupling. A narrow gap or an overlap can change much with the method, and these results with it.", "Within 0.3 eV of their top, the valence bands have maxima at a point near k = (0.02, 0, 0.27) (2 valleys), at a point near k = (0, 0.15, 0) (2 valleys, 0.12 eV lower), at a point near k = (0.34, 0.3, −0.3) (4 valleys, 0.12 eV lower), at a point near k = (0.27, 0.25, 0.03) (4 valleys, 0.20 eV lower) and further off at other points. Here k is in the reciprocal axes of the conventional cell. Valleys with a barrier of under 15 meV between them count as one.", "If the real crystal has a gap, even HSE06 may leave it too narrow or closed, since the structure was relaxed without one, which can move the bonds that set it.", "The undoped values hang on the overlap, and the coefficient above all on the assumption that electrons and holes have the same relaxation time. At 600 K the two sets disagree even in its sign, so the bands alone don't settle it.", "The highest power factor is sought among the dopings of 10¹⁷ to 10²¹ per cm³ that give the coefficient the carriers' own sign, and leave the Fermi level within 0.5 eV of the overlap. At 900 K it is still rising at one of those limits.", "The remaining notes are on the crystal's structure and ground state.", "The ground state's bands, in r²SCAN+rVV10, touch or overlap only slightly, and that functional can close a real gap."]}, "run_times": {"this_property": ["r²SCAN single point (6 atoms, 48 k-points): 10 s on 4 vCPUs (AMD EPYC 7R32).", "r²SCAN single point (6 atoms, 192 k-points): 11 s on 4 vCPUs (AMD EPYC).", "r²SCAN single point with band energies, 2 runs (6 atoms, 135 k-points): 9 s (bands at 205 k-points) and 23 s (bands at 1,133 k-points) on 16 vCPUs (AMD EPYC).", "r²SCAN single point with band energies, 3 runs (6 atoms, 135 k-points): from 8 s (bands at 10 k-points) to 17 s (bands at 79 k-points) on 4 vCPUs (AMD EPYC), summing to 36 s.", "r²SCAN+SOC single point with band energies, 4 runs (6 atoms, 120 k-points): from 15 s (bands at 60 k-points) to 41 s (bands at 295 k-points) on 16 vCPUs (AMD EPYC), summing to 2.0 min.", "BoltzTraP2, band interpolation and Boltzmann transport (6 atoms, 4 bands, 738 irreducible k-points): 28 s on 4 vCPUs (AMD EPYC).", "BoltzTraP2, band interpolation and search for valleys (6 atoms, 4 bands, 738 irreducible k-points): 24 s on 4 vCPUs (AMD EPYC).", "Together these used 49 vCPU-minutes."]}}